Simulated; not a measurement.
{"series": "Ions by the loss of Cl from MCl3(OtBu), in the gas", "what_changes": "the central atom, M", "about": "These values are gathered from the members' own records, and the series may have further members that aren't given here. A pair of members is compared in the methods that have both. The methods disagree on it if two put it in opposite orders, each by more than any stated margin, and it's otherwise too close to tell if one is within that margin. Signs are counted likewise. A percentage is null where the mean size is within the margin. Agreement between methods doesn't show that they're right.", "quantities": [{"quantity": "the threshold at 0 K of dissociative attachment, with the electron on what is lost, in eV", "methods_and_checks": ["A threshold is the least energy that an electron has to bring for the parts at rest, with no barrier or resonance calculated, and a negative one means that the step gives out energy. Single points in PySCF, in a triple-zeta basis with diffuse functions (quadruple zeta for CCSD(T)), on ωB97X-D3(BJ) structures, with a shared spin–orbit shift and, unless the value is vertical, zero-point energy. A member may never have been made. Each ion has the lowest form that any start reached. Other isomers weren't searched for, and may lie lower. Thresholds of attachment aren't checked against measurements."], "members": [{"member": "e⁻ + TiCl3(OtBu) → TiCl2(OtBu) + Cl⁻", "ωB97M-V": 0.25, "PBE0-D3(BJ)": 0.47, "r²SCAN-D4": 0.75, "B2GP-PLYP-D3(BJ)": 0.69}, {"member": "e⁻ + ZrCl3(OtBu) → ZrCl2(OtBu) + Cl⁻", "ωB97M-V": 1.42, "PBE0-D3(BJ)": 1.47, "r²SCAN-D4": 1.48, "B2GP-PLYP-D3(BJ)": 1.56}, {"member": "e⁻ + HfCl3(OtBu) → HfCl2(OtBu) + Cl⁻", "ωB97M-V": 1.74, "PBE0-D3(BJ)": 1.74, "r²SCAN-D4": 1.74, "B2GP-PLYP-D3(BJ)": 1.84}, {"member": "e⁻ + VCl3(OtBu) → VCl2(OtBu) + Cl⁻", "ωB97M-V": -0.61, "PBE0-D3(BJ)": -0.4, "r²SCAN-D4": -0.03, "B2GP-PLYP-D3(BJ)": -0.12}, {"member": "e⁻ + TaCl3(OtBu) → TaCl2(OtBu) + Cl⁻", "note": "In ωB97M-V, TaCl2(OtBu) is a mixture of spins (⟨S²⟩ is 0.24, against 0.00 for a pure singlet), and no energy is corrected for that.", "ωB97M-V": 0.65, "PBE0-D3(BJ)": 0.85, "r²SCAN-D4": 0.86, "B2GP-PLYP-D3(BJ)": 0.83}, {"member": "e⁻ + MoCl3(OtBu) → MoCl2(OtBu) + Cl⁻", "ωB97M-V": -0.24, "PBE0-D3(BJ)": -0.09, "r²SCAN-D4": 0.07, "B2GP-PLYP-D3(BJ)": -0.01}, {"member": "e⁻ + SiCl3(OtBu) → SiCl2(OtBu) + Cl⁻", "ωB97M-V": 1.3, "PBE0-D3(BJ)": 1.16, "r²SCAN-D4": 1.09, "B2GP-PLYP-D3(BJ)": 1.22, "CCSD(T)": 1.29}, {"member": "e⁻ + GeCl3(OtBu) → GeCl2(OtBu) + Cl⁻", "ωB97M-V": 0.28, "PBE0-D3(BJ)": 0.27, "r²SCAN-D4": 0.18, "B2GP-PLYP-D3(BJ)": 0.34}, {"member": "e⁻ + SnCl3(OtBu) → SnCl2(OtBu) + Cl⁻", "ωB97M-V": 0.04, "PBE0-D3(BJ)": 0.01, "r²SCAN-D4": -0.07, "B2GP-PLYP-D3(BJ)": 0.05}], "agreement": {"margin": 0.05, "all methods": {"on_each_member's_sign": {"agree": 6, "disagree": 1, "too_close_to_tell": 2}, "on_each_pair's_order": {"agree": 33, "disagree": 1, "too_close_to_tell": 2}}, "PBE0-D3(BJ) against ωB97M-V": {"on_each_member's_sign": {"agree": 8, "disagree": 0, "too_close_to_tell": 1}, "on_each_pair's_order": {"agree": 35, "disagree": 0, "too_close_to_tell": 1}, "mean_difference": 0.0722, "mean_absolute_difference_as_percent_of_the_mean_size": 15.5, "mean_absolute_difference_in_changes_between_members_as_percent_of_their_mean_size": 15.8}, "r²SCAN-D4 against ωB97M-V": {"on_each_member's_sign": {"agree": 6, "disagree": 1, "too_close_to_tell": 2}, "on_each_pair's_order": {"agree": 33, "disagree": 1, "too_close_to_tell": 2}, "mean_difference": 0.138, "mean_absolute_difference_as_percent_of_the_mean_size": 31.9, "mean_absolute_difference_in_changes_between_members_as_percent_of_their_mean_size": 34.8}, "B2GP-PLYP-D3(BJ) against ωB97M-V": {"on_each_member's_sign": {"agree": 7, "disagree": 0, "too_close_to_tell": 2}, "on_each_pair's_order": {"agree": 35, "disagree": 0, "too_close_to_tell": 1}, "mean_difference": 0.174, "mean_absolute_difference_as_percent_of_the_mean_size": 26.5, "mean_absolute_difference_in_changes_between_members_as_percent_of_their_mean_size": 23.1}}}, {"quantity": "the threshold at 0 K of dissociative ionisation, in eV", "methods_and_checks": ["A threshold is the least energy that an electron has to bring for the parts at rest, with no barrier or resonance calculated, and a negative one means that the step gives out energy. Single points in PySCF, in a triple-zeta basis with diffuse functions (quadruple zeta for CCSD(T)), on ωB97X-D3(BJ) structures, with a shared spin–orbit shift and, unless the value is vertical, zero-point energy. A member may never have been made. Each ion has the lowest form that any start reached. Other isomers weren't searched for, and may lie lower. The check that follows covers only the members that are marked as within it. On 16 measured thresholds of dissociative ionisation (of halomethanes, three hydrides and three carbonyls), ωB97M-V is off by a mean of 0.25 eV (2.1%), which passes the limit of 3% that was set beforehand, as do its trends."], "members": [{"member": "e⁻ + TiCl3(OtBu) → TiCl2(OtBu)⁺ + Cl + 2 e⁻", "ωB97M-V": 11.89, "PBE0-D3(BJ)": 11.85, "r²SCAN-D4": 11.89, "B2GP-PLYP-D3(BJ)": 11.84}, {"member": "e⁻ + ZrCl3(OtBu) → ZrCl2(OtBu)⁺ + Cl + 2 e⁻", "ωB97M-V": 11.96, "PBE0-D3(BJ)": 11.88, "r²SCAN-D4": 11.9, "B2GP-PLYP-D3(BJ)": 11.94}, {"member": "e⁻ + HfCl3(OtBu) → HfCl2(OtBu)⁺ + Cl + 2 e⁻", "ωB97M-V": 12.25, "PBE0-D3(BJ)": 12.16, "r²SCAN-D4": 12.23, "B2GP-PLYP-D3(BJ)": 12.22}, {"member": "e⁻ + VCl3(OtBu) → VCl2(OtBu)⁺ + Cl + 2 e⁻", "ωB97M-V": 11.35, "PBE0-D3(BJ)": 11.3, "r²SCAN-D4": 11.28, "B2GP-PLYP-D3(BJ)": 11.19}, {"member": "e⁻ + TaCl3(OtBu) → TaCl2(OtBu)⁺ + Cl + 2 e⁻", "ωB97M-V": 10.98, "PBE0-D3(BJ)": 10.93, "r²SCAN-D4": 10.94, "B2GP-PLYP-D3(BJ)": 10.87}, {"member": "e⁻ + MoCl3(OtBu) → MoCl2(OtBu)⁺ + Cl + 2 e⁻", "ωB97M-V": 11.09, "PBE0-D3(BJ)": 11.06, "r²SCAN-D4": 11.08, "B2GP-PLYP-D3(BJ)": 10.97}, {"member": "e⁻ + SiCl3(OtBu) → SiCl2(OtBu)⁺ + Cl + 2 e⁻", "ωB97M-V": 11.72, "PBE0-D3(BJ)": 11.7, "r²SCAN-D4": 11.7, "B2GP-PLYP-D3(BJ)": 11.61, "CCSD(T)": 11.73}, {"member": "e⁻ + GeCl3(OtBu) → GeCl2(OtBu)⁺ + Cl + 2 e⁻", "note": "In ωB97M-V the form found of GeCl2(OtBu)⁺ lies 0.18 eV above GeCl2 and OtBu⁺ (rearranged), so it's at best metastable, and a loose complex of those would be lower.", "ωB97M-V": 11.57, "PBE0-D3(BJ)": 11.51, "r²SCAN-D4": 11.52, "B2GP-PLYP-D3(BJ)": 11.48}, {"member": "e⁻ + SnCl3(OtBu) → SnCl2(OtBu)⁺ + Cl + 2 e⁻", "note": "In ωB97M-V the form found of SnCl2(OtBu)⁺ lies 0.76 eV above SnCl2 and OtBu⁺ (rearranged), so it's at best metastable, and a loose complex of those would be lower.", "ωB97M-V": 11.63, "PBE0-D3(BJ)": 11.52, "r²SCAN-D4": 11.54, "B2GP-PLYP-D3(BJ)": 11.51}], "agreement": {"margin": 0.05, "all methods": {"on_each_member's_sign": {"agree": 9, "disagree": 0}, "on_each_pair's_order": {"agree": 34, "disagree": 0, "too_close_to_tell": 2}}, "PBE0-D3(BJ) against ωB97M-V": {"on_each_member's_sign": {"agree": 9, "disagree": 0}, "on_each_pair's_order": {"agree": 34, "disagree": 0, "too_close_to_tell": 2}, "mean_difference": -0.0589, "mean_absolute_difference_as_percent_of_the_mean_size": 0.5, "mean_absolute_difference_in_changes_between_members_as_percent_of_their_mean_size": 7.1}, "r²SCAN-D4 against ωB97M-V": {"on_each_member's_sign": {"agree": 9, "disagree": 0}, "on_each_pair's_order": {"agree": 34, "disagree": 0, "too_close_to_tell": 2}, "mean_difference": -0.04, "mean_absolute_difference_as_percent_of_the_mean_size": 0.3, "mean_absolute_difference_in_changes_between_members_as_percent_of_their_mean_size": 7.3}, "B2GP-PLYP-D3(BJ) against ωB97M-V": {"on_each_member's_sign": {"agree": 9, "disagree": 0}, "on_each_pair's_order": {"agree": 35, "disagree": 0, "too_close_to_tell": 1}, "mean_difference": -0.09, "mean_absolute_difference_as_percent_of_the_mean_size": 0.8, "mean_absolute_difference_in_changes_between_members_as_percent_of_their_mean_size": 11.1}}}, {"quantity": "the threshold at 0 K of dissociative attachment, with the electron on what remains, in eV", "methods_and_checks": ["A threshold is the least energy that an electron has to bring for the parts at rest, with no barrier or resonance calculated, and a negative one means that the step gives out energy. Single points in PySCF, in a triple-zeta basis with diffuse functions (quadruple zeta for CCSD(T)), on ωB97X-D3(BJ) structures, with a shared spin–orbit shift and, unless the value is vertical, zero-point energy. A member may never have been made. Each ion has the lowest form that any start reached. Other isomers weren't searched for, and may lie lower. Thresholds of attachment aren't checked against measurements."], "members": [{"member": "e⁻ + TiCl3(OtBu) → TiCl2(OtBu)⁻ + Cl", "ωB97M-V": 2.46, "PBE0-D3(BJ)": 2.72, "r²SCAN-D4": 3.2, "B2GP-PLYP-D3(BJ)": 3.01}, {"member": "e⁻ + ZrCl3(OtBu) → ZrCl2(OtBu)⁻ + Cl", "ωB97M-V": 4.06, "PBE0-D3(BJ)": 4.21, "r²SCAN-D4": 4.32, "B2GP-PLYP-D3(BJ)": 4.18}, {"member": "e⁻ + HfCl3(OtBu) → HfCl2(OtBu)⁻ + Cl", "ωB97M-V": 4.39, "PBE0-D3(BJ)": 4.45, "r²SCAN-D4": 4.57, "B2GP-PLYP-D3(BJ)": 4.42}, {"member": "e⁻ + VCl3(OtBu) → VCl2(OtBu)⁻ + Cl", "ωB97M-V": 0.85, "PBE0-D3(BJ)": 1.14, "r²SCAN-D4": 1.76, "B2GP-PLYP-D3(BJ)": 1.47}, {"member": "e⁻ + TaCl3(OtBu) → TaCl2(OtBu)⁻ + Cl", "ωB97M-V": 3.51, "PBE0-D3(BJ)": 3.67, "r²SCAN-D4": 3.76, "B2GP-PLYP-D3(BJ)": 3.59}, {"member": "e⁻ + MoCl3(OtBu) → MoCl2(OtBu)⁻ + Cl", "ωB97M-V": 1.68, "PBE0-D3(BJ)": 1.87, "r²SCAN-D4": 2.14, "B2GP-PLYP-D3(BJ)": 1.98}, {"member": "e⁻ + SiCl3(OtBu) → SiCl2(OtBu)⁻ + Cl", "ωB97M-V": 2.33, "PBE0-D3(BJ)": 2.38, "r²SCAN-D4": 2.47, "B2GP-PLYP-D3(BJ)": 2.38, "CCSD(T)": 2.37}, {"member": "e⁻ + GeCl3(OtBu) → GeCl2(OtBu)⁻ + Cl", "ωB97M-V": 0.38, "PBE0-D3(BJ)": 0.48, "r²SCAN-D4": 0.49, "B2GP-PLYP-D3(BJ)": 0.47}, {"member": "e⁻ + SnCl3(OtBu) → SnCl2(OtBu)⁻ + Cl", "ωB97M-V": -0.14, "PBE0-D3(BJ)": -0.1, "r²SCAN-D4": -0.09, "B2GP-PLYP-D3(BJ)": -0.22}], "agreement": {"margin": 0.05, "all methods": {"on_each_member's_sign": {"agree": 9, "disagree": 0}, "on_each_pair's_order": {"agree": 36, "disagree": 0}}, "PBE0-D3(BJ) against ωB97M-V": {"on_each_member's_sign": {"agree": 9, "disagree": 0}, "on_each_pair's_order": {"agree": 36, "disagree": 0}, "mean_difference": 0.144, "mean_absolute_difference_as_percent_of_the_mean_size": 6.6, "mean_absolute_difference_in_changes_between_members_as_percent_of_their_mean_size": 5.5}, "r²SCAN-D4 against ωB97M-V": {"on_each_member's_sign": {"agree": 9, "disagree": 0}, "on_each_pair's_order": {"agree": 36, "disagree": 0}, "mean_difference": 0.344, "mean_absolute_difference_as_percent_of_the_mean_size": 15.7, "mean_absolute_difference_in_changes_between_members_as_percent_of_their_mean_size": 17.2}, "B2GP-PLYP-D3(BJ) against ωB97M-V": {"on_each_member's_sign": {"agree": 9, "disagree": 0}, "on_each_pair's_order": {"agree": 36, "disagree": 0}, "mean_difference": 0.196, "mean_absolute_difference_as_percent_of_the_mean_size": 9.7, "mean_absolute_difference_in_changes_between_members_as_percent_of_their_mean_size": 13.9}}}]}